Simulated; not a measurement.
{"formula": "Sr2Mg4AgAu3", "space_group": "P-4m2", "property": "relaxed structure and formation energy", "method": {"name": "r²SCAN", "program": "our DFT code", "known_error": "On alloys and other crystals with few anions or none in our tests, it missed measured formation enthalpies by 0.05 eV per atom and volumes by 1.5% on average. Its competing phases and elements may have used any of our builds. Put on one zero, their energies agreed within 0.13 meV per atom in nine of ten, but about one magnetic run in fifty ended in another state."}, "notes": ["A learned potential took the relaxation's first steps, and DFT finished it. No distortion of lower symmetry was looked for, except any that an order of spins or orbitals brings, so the crystal may be unstable against one.", "The values with spin–orbit coupling rest on a further run, with no atom moved. All the others leave it out. In our tests on six compounds, our DFT code and VASP differed by 0.01 eV per atom on average in the coupling's effect on the formation energy.", "The hull is built from a list of measured and predicted phases of these elements, in the same method. Most of those were relaxed by a learned potential and then loosely by DFT, which in a few left the potential's cell as it was.", "In our tests the cohesive energies of 22 transition metals missed by 0.4 eV per atom on average, and a compound carries its elements' errors in proportion.", "The states at the Fermi level are averaged over about 0.1 eV.", "A label such as Mg1 counts that element's sites, in the structure's order.", "The formation energy is relative to fcc Sr (ferromagnetic in r²SCAN, unlike the real metal; the moments lower that metal by about 8 meV per Sr atom), hcp Mg, fcc Ag and fcc Au.", "Our list of phases has no other structure of this formula, so none was compared."], "structure": {"cell": {"a": 4.701, "c": 10.888}, "sites": [["Sr", "2g", 0, 0.5, 0.2598], ["Mg", "1a", 0, 0, 0], ["Mg", "1b", 0.5, 0.5, 0], ["Mg", "2g", 0, 0.5, 0.6215], ["Ag", "1c", 0.5, 0.5, 0.5], ["Au", "1d", 0, 0, 0.5], ["Au", "2g", 0, 0.5, 0.8666]], "relaxed_in": "r²SCAN", "before_relaxation": {"source": "a calculated one from the Alexandria database", "space_group": "P-4m2", "cell": {"a": 4.788, "c": 10.767}, "sites": [["Sr", "2g", 0, 0.5, 0.2607], ["Mg", "1a", 0, 0, 0], ["Mg", "1b", 0.5, 0.5, 0], ["Mg", "2g", 0, 0.5, 0.6211], ["Ag", "1c", 0.5, 0.5, 0.5], ["Au", "1d", 0, 0, 0.5], ["Au", "2g", 0, 0.5, 0.8697]]}}, "values": {"formation_energy_eV_per_atom": -0.519, "energy_above_hull_meV_per_atom": 46, "cohesive_energy_eV_per_atom": 2.88, "band_gap_eV": 0.0, "states_at_fermi_level_per_eV_per_atom": 0.47, "unenhanced_sommerfeld_coefficient_mJ_per_K2_per_mol_of_atoms": 1.1, "density_g_per_cm3": 6.7, "volume_Å3_per_atom": 24.06, "magnetic_order": "none", "formation_energy_with_spin_orbit_eV_per_atom": -0.53, "band_gap_with_spin_orbit_eV": 0.0, "states_at_fermi_level_with_spin_orbit_per_eV_per_atom": 0.46, "dimensions_of_bonding": 3, "is_polar": false, "nearest_neighbours_Å": {"Mg–Au": 2.67, "Mg–Ag": 2.7, "Sr–Ag": 3.52}, "neighbours": {"Sr": "2 Ag at 3.52 Å, 6 Au (2 at 3.52 and 4 at 3.60 Å) and 8 Mg (4 at 3.57 and 4 at 3.68 Å)", "Mg1 and Mg2": "4 Au at 2.76 Å, 4 Mg at 3.32 Å and 4 Sr at 3.68 Å [distorted cuboctahedron]", "Mg3": "3 Au (1 at 2.67 and 2 at 2.70 Å), 2 Ag at 2.70 Å and 4 Sr at 3.57 Å", "Ag": "4 Mg at 2.70 Å, 4 Au at 3.32 Å and 4 Sr at 3.52 Å", "Au1": "4 Mg at 2.70 Å, 4 Ag at 3.32 Å and 4 Sr at 3.52 Å [distorted cuboctahedron]", "Au2": "5 Mg (1 at 2.67 and 4 at 2.76 Å) and 4 Sr at 3.60 Å"}, "lowest_mixture_of_other_formulas": [{"formula": "Sr2Mg4Au3", "space_group": "P-62m", "share_of_atoms": 0.45, "formation_energy_eV_per_atom": -0.606, "structure_is_by_analogy": true}, {"formula": "SrMg2Au2", "space_group": "I4/mmm", "share_of_atoms": 0.375, "formation_energy_eV_per_atom": -0.664, "structure_is_from": "OQMD"}, {"formula": "MgAg", "space_group": "Pm-3m", "share_of_atoms": 0.1, "formation_energy_eV_per_atom": -0.211, "structure_is_from": "the Materials Project"}, {"formula": "SrAg2", "space_group": "Imma", "share_of_atoms": 0.075, "formation_energy_eV_per_atom": -0.287, "structure_is_from": "the Materials Project"}], "energy_above_that_mixture_meV_per_atom": 46}, "notes_on_the_results": {"notes": ["No lower state came from starting with parallel spins."]}, "run_times": {"relaxation_and_ground_state": ["The learned potential PET-MAD, first guess at the structure, which DFT may not use (10 atoms): 14 s on 4 vCPUs (AMD EPYC).", "Our DFT code, r²SCAN single point, 5 runs (10 atoms): from 14 s (128 k-points, light settings) to 29 s (384 k-points) on 4 vCPUs (AMD EPYC), summing to 1.8 min.", "Our DFT code, r²SCAN relaxation, 2 runs (10 atoms): 13 s (192 k-points, 4 steps) and 18 s (384 k-points, 5 steps) on 16 vCPUs (AMD EPYC).", "Our DFT code, r²SCAN single point with band energies (10 atoms, 196 k-points, bands at 93 k-points): 15 s on 16 vCPUs (AMD EPYC).", "Our DFT code, r²SCAN single point with density of states (10 atoms, 72 k-points, 576-point k-mesh for the density of states): 28 s on 4 vCPUs (AMD EPYC).", "Our DFT code, r²SCAN+SOC single point with density of states (10 atoms, 72 k-points, 576-point k-mesh for the density of states): 37 s on 16 vCPUs (AMD EPYC).", "Together these used 32 vCPU-minutes."]}}